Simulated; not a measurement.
{"formula": "LiSrPuCl6", "space_group": "P-31c", "property": "band gap", "method": {"name": "HSE06, without phonons or spin–orbit coupling", "program": "dft", "known_error": "We have no test on such magnets, and in our tests on four magnetic dioxides of actinides HSE06 missed the measured gap by 0.3 eV on average."}, "notes": ["The least direct gap is taken within one spin.", "Spin–orbit coupling, which is left out, splits a partly filled f shell, and may change this gap markedly.", "The remaining notes are on the crystal's structure and ground state.", "A partly filled 5f shell has several states in r²SCAN, and a calculation can end in one that is up to 0.1 eV per atom above the lowest, with another gap and another ranking of the magnetic orders.", "r²SCAN puts the filled 5f levels of plutonium too high and the empty ones too low, so the real gap may be much wider than r²SCAN's, as it was by 1.5 to 2 eV in our tests of three dioxides.", "r²SCAN+rVV10 can choose the wrong magnetic order, or give one to a crystal that really has none."], "caution": "The crystal's structure or ground state is in some doubt; see the notes after the results.", "structure": {"cell": {"a": 6.758, "c": 12.477}, "sites": [["Li", "2c", "1/3", "2/3", 0.25], ["Sr", "2b", 0, 0, 0], ["Pu", "2d", "2/3", "1/3", 0.25], ["Cl", "12i", 0.0175, 0.3614, 0.1312]], "relaxed_in": "r²SCAN+rVV10", "starting_structure": "a calculated one from the Alexandria database"}, "values": {"band_gap_eV": 3.66, "gap_type": "indirect, but nearly direct", "valence_top_at": "Γ", "conduction_bottom_at": "M", "least_direct_gap_eV": 3.68, "least_direct_gap_at": "Γ", "band_gap_with_spin_orbit_eV": null}, "ground_state": {"method": "r²SCAN+rVV10", "program": "dft", "energy_above_hull_meV_per_atom": 59, "band_gap_eV": 1.13, "band_gap_with_spin_orbit_eV": 0.97, "magnetic_order": "ferromagnetic", "kind_of_order_is_decided_in_this_method": false}, "notes_on_the_results": {"notes": ["Both edges belong to the majority spin.", "HSE06 with spin–orbit coupling isn't set up here for magnets. The change that the coupling makes in r²SCAN+rVV10 would leave a gap of 3.51 eV, but what it does to this partly filled shell there needn't hold in HSE06.", "The remaining notes are on the crystal's structure and ground state.", "The ground state's moments on plutonium are the spins alone, without the orbital moments that spin–orbit coupling brings. The real moments on plutonium, and their order, may be quite different, or they may vanish.", "The magnetic order is undecided, since the lowest states are too close to rank with confidence.", "A distortion to a lower symmetry strains the crystal by up to 0.5% and shifts atoms by up to 0.01 Å, which is averaged out in the structure that is given."]}, "run_times": {"this_property": ["HSE06 single point with band energies, 2 runs (18 atoms, 18 k-points, bands at 4 k-points, spin-polarised): 5.7 to 15 min each on 16 vCPUs (Intel Xeon).", "PBEsol+U single point, 2 runs (18 atoms, 9 k-points, spin-polarised): 37 s to 2.3 min each on 4 vCPUs (Intel Xeon).", "PBEsol+U search for the lowest filling of the orbitals (18 atoms, 9 k-points, spin-polarised, light settings): 6.7 min on 4 vCPUs (Intel Xeon).", "Together these used 6.2 vCPU-hours."]}}